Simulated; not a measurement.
{"formula": "KLi3Pa2S6", "space_group": "C2/m", "property": "effective masses", "method": {"name": "r²SCAN without spin–orbit coupling or phonons, as the bare bands' conductivity masses, averaged over each edge's carriers at 300 K", "program": "The DFT code and BoltzTraP2 26.3.1"}, "notes": ["A carrier's mass is the harmonic mean over directions.", "The distance to the next band is the least at one k-point, among the states within 0.1 eV of the edge.", "A density-of-states mass is that of one band with both spins which would hold as many carriers.", "The moments are held in their order, which a real crystal may have lost at 300 K. Another order, even of nearly the same energy, can halve or double a heavy mass.", "Values are capped at 50 mₑ. A heavier mass is only rough, and the interpolation's noise can make it far too light.", "In reality an actinide's 5f bands are much changed by spin–orbit coupling and by correlation, which are left out, so the figures for any edge that is made of them are only a rough guide.", "Coordinates of k are in the reciprocal axes of the conventional cell.", "The remaining notes are on the crystal's structure and ground state.", "Few compounds of Pa have been made, so a missing competing phase is likelier than usual.", "A partly filled 5f shell has several states in r²SCAN, and a calculation can end in one that is up to 0.1 eV per atom above the lowest, with another gap and another ranking of the magnetic orders.", "r²SCAN puts the filled 5f levels of protactinium too high and the empty ones too low, so the real gap may be much wider than r²SCAN's.", "The ground state's two gaps alone don't show whether spin–orbit coupling has inverted the bands.", "With spin–orbit coupling a gap in r²SCAN is usually too narrow, unless the bands are inverted, so it needn't be nearer the real one than the gap without.", "r²SCAN can choose the wrong magnetic order, or give one to a crystal that really has none."], "caution": "Some of these results are doubtful; see the notes after them.", "structure": {"cell": {"a": 16.084, "b": 4.09, "c": 9.019, "beta": 99.26}, "sites": [["K", "2a", 0, 0, 0], ["Li", "2c", 0, 0, 0.5], ["Li", "4i", 0.3489, 0, 0.2644], ["Pa", "4i", 0.3365, 0, 0.6684], ["S", "4i", 0.1622, 0, 0.5522], ["S", "4i", 0.1951, 0, 0.1537], ["S", "4i", 0.4996, 0, 0.7224]], "relaxed_in": "r²SCAN", "starting_structure": "a calculated one from the Alexandria database"}, "values": {"electron_mass_mₑ": 18, "electron_masses_by_direction_mₑ": {"along b": 11, "along a": 16, "normal to the ab plane": "over 50"}, "electron_density_of_states_mass_mₑ": 7.8, "effective_density_of_conduction_states_at_300_K_per_cm3": 5.5e+20, "conduction_bottom_at": "Γ", "distance_to_the_next_conduction_band_of_its_spin_eV": 0.0, "distance_to_the_conduction_bottom_of_the_other_spin_eV": 0.31, "hole_mass_mₑ": 17, "hole_masses_by_direction_mₑ": {"along b": 5.8, "at 19° from the normal to the bc plane": "over 50", "at 19° from c": "over 50"}, "hole_density_of_states_mass_mₑ": 12, "effective_density_of_valence_states_at_300_K_per_cm3": 1.1e+21, "valence_top_at": "near k = (0, 0.4, 0.5)", "distance_to_the_next_valence_band_of_its_spin_eV": 0.01, "distance_to_the_valence_top_of_the_other_spin_eV": 1.93}, "ground_state": {"method": "r²SCAN", "program": "dft", "energy_above_hull_meV_per_atom": 77, "magnetic_order": "ferromagnetic", "kind_of_order_is_decided_in_this_method": false}, "notes_on_the_results": {"notes": ["Spin–orbit coupling, which is left out, takes much of r²SCAN's gap, so the real masses may be far from these, and even several times lighter.", "Electrons, whose edge lies at Γ: 11.1 mₑ along b, 16.1 along a and 74 normal to the ab plane, with a harmonic mean of 18.1. Their density-of-states mass, that of one band with both spins which would hold as many carriers as all their valleys do, is 7.84 mₑ. At the edge's own wavevector, the next band of its spin lies 0.23 eV higher. Among the states within 0.1 eV of the edge, that vertical distance falls to zero. The other spin's edge lies about 0.31 eV higher.", "Holes, whose edge lies at a point near k = (0, 0.4, 0.5): 5.76 mₑ along b, 200 at 19° from the normal to the bc plane and 520 at 19° from c, with a harmonic mean of 16.6. Their density-of-states mass, that of one band with both spins which would hold as many carriers as all their valleys do, is 12.3 mₑ. At the edge's own wavevector, the next band of its spin lies 0.10 eV lower. Among the states within 0.1 eV of the edge, that vertical distance falls to about 0.01 eV. The other spin's edge lies about 1.93 eV lower.", "HSE06 puts the conduction bottom at zone-boundary point k = (1, 0, 0), so the electrons' masses may differ from these.", "The gap of these bands, 0.47 eV, is well under HSE06's, 1.93, so their edges may be other states than the real ones, or have other shapes.", "The remaining notes are on the crystal's structure and ground state.", "The ground state's moments on protactinium are the spins alone, without the orbital moments that spin–orbit coupling brings. The real moments on protactinium, and their order, may be quite different, or they may vanish.", "The magnetic order is undecided, since the lowest states are too close to rank with confidence."], "on_the_method": {"known_error": "We have no test on magnets or on bands as narrow as its electrons' and holes', whose masses depend strongly on the functional, and whose real carriers often hop as small polarons."}}, "run_times": {"this_property": ["r²SCAN single point with band energies, 5 runs (12 atoms, 160 k-points, spin-polarised): from 16 s (bands at 93 k-points) to 36 s (bands at 320 k-points) on 16 vCPUs, summing to 1.9 min.", "BoltzTraP2, band interpolation and Boltzmann transport (12 atoms, 10 bands, 413 irreducible k-points): 6 s on 4 vCPUs (Intel Xeon).", "Together these used 31 vCPU-minutes."]}}